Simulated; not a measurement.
{"formula": "MnRh2Ir", "space_group": "I4/mmm", "property": "magnetocrystalline anisotropy and orbital moments", "method": {"name": "r²SCAN with spin–orbit coupling, in the projected form, by second variation, summed by tetrahedra", "program": "dft", "known_error": "On 20 ferromagnetic metals in our tests, given their measured structures and orders, it had the measured easy direction for 16 and the anisotropy constant within a factor of two for 10, but another order can reverse its sign. r²SCAN has no unique form for spins that can tilt. On 60 random magnets with small cells, in the DFT code but with smearing, older PAW data and coarser k-meshes, the spin–orbit part in its multicollinear form, which we trust less, differed from the projected form's by a median of 21%, and had the other sign for 6. In the projected form, second variation came within 10% of self-consistent runs for 56 of the 58 of those that had both."}, "notes": ["With so heavy an element, second variation can be a third off a self-consistent result.", "The anisotropy is for 0 K, and includes the dipolar energy. We haven't tested the orbital moments against measurements.", "The remaining notes are on the crystal's structure and ground state.", "r²SCAN can give a metal moments that are too large, or that the real one lacks, and can choose the wrong order."], "structure": {"cell": {"a": 3.798, "c": 7.654}, "sites": [["Mn", "2a", 0, 0, 0], ["Rh", "4d", 0, 0.5, 0.25], ["Ir", "2b", 0, 0, 0.5]], "relaxed_in": "r²SCAN", "starting_structure": "a calculated one from the Alexandria database"}, "values": {"anisotropy_constant_MJ_per_m3": -6.26, "anisotropy_energy_meV_per_magnetic_atom": -2.2, "easy_plane_at_right_angles_to": "c", "direction_is_clear_of_the_k_point_error": true, "orbital_moments_μB": {"spins along c": {"Mn": 0.05, "Ir": 0.104}, "spins along a": {"Mn": 0.045, "Ir": 0.106}}}, "ground_state": {"method": "r²SCAN", "program": "dft", "energy_above_hull_meV_per_atom": 2, "magnetic_order": "antiferromagnetic"}, "notes_on_the_results": {"notes": ["In the calculated order, spins are parallel out to 3.80 Å, and opposed in all of the Mn–Mn pairs at 4.68 Å and in none at 5.37 Å. The real crystal's pattern can be another.", "Spin–orbit coupling is added to the collinear state by second variation. In r²SCAN the spin moments within atomic spheres are Mn ±3.73, Ir ±0.04 μB.", "The spins lie in the plane at right angles to c. Along c they cost 2.16 meV per magnetic atom more, so K = −6.26 MJ/m³, to within about 1.15 from the k-points and how they are summed.", "In meV per magnetic atom, the energy along a less that along c is made of −1.29 from spin–orbit coupling in second variation with smearing, −0.79 from removing the smearing and −0.08 from the dipolar fields between the atoms (without a sample's shape). Half the change in each element's spin–orbit energy is Mn +0.03, Rh −0.09, Ir −1.04. That splits what two elements cause together equally between them, and would add up to the first part if second order were exact. The shares leave out what removing the smearing adds, so they are at best a rough guide to which element causes the anisotropy.", "Orbital moments are means over a site's atoms, projected on orthogonalised (Löwdin) atomic orbitals, in second variation, and positive where parallel to the atom's spin.", "The dipolar part is summed over the spin density of the run without spin–orbit coupling. It leaves out each atom's field on itself, taking an atom to be all the points that lie nearest to it.", "In its projected form, r²SCAN sees the spin density only along the direction that is being tested, so a tilt of the spins away from that direction has no exchange field.", "The finest k-mesh has 11,664 points. The directions' energies are summed on it by tetrahedra, which have no smearing but converge more slowly with the k-mesh. The density, the spin and orbital moments and the elements' shares have a Gaussian smearing of 0.1 eV. The PAW data and the cutoff, of 627 eV, are the defaults of the DFT code."]}, "run_times": {"this_property": ["r²SCAN single point (8 atoms, 432 k-points, spin-polarised): 44 s on 4 vCPUs (Intel Xeon).", "NumPy and SciPy, dipolar sum over the spin density: 8 s on 4 vCPUs (Intel Xeon).", "r²SCAN single point with force-theorem magnetic anisotropy, continued from the converged state, 2 runs (8 atoms, 432 k-points, spin-polarised): 6.0 min (3,456-point k-mesh for the non-self-consistent bands) and 12 min (11,664-point k-mesh for the non-self-consistent bands) on 4 vCPUs (Intel Xeon).", "Together these used 75 vCPU-minutes."]}}